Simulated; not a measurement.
{"material": "amorphous Hf₈₃Si₁₇ oxide", "nominal_atomic_percent": {"Hf": 27.67, "O": 66.67, "Si": 5.67}, "how_its_cells_were_made": "The learned potential PET-MAD-S 1.6 cooled 6 melts of about 101 atoms (starting temperature 4300 to 4500 K) at 94 to 99 K/ps, with its pressure corrected to DFT's, to 45% of their starting temperature, and then to 300 K in a few ps. VASP, in r²SCAN+rVV10 without spin, then relaxed each glass's atoms and volume at 0 K. Springs kept the hot anions from pairing. So fast a quench leaves more disorder than a real glass has, and the composition may really crystallise or unmix.", "cell": "Number 3 of 6. One cell's values scatter about the glass's.", "atoms_in_the_cell": {"Hf": 28, "O": 66, "Si": 5}, "structure": {"method": "A learned potential's quench, last relaxed in r²SCAN+rVV10 by our DFT code.", "cubic_cell_side_angstrom": 10.715, "positions_angstrom": {"Hf": [[0.44, 10.15, 1.91], [7.84, 8.8, 6.76], [7.22, 2.99, 3.88], [4.85, 4.0, 10.11], [1.83, 6.44, 3.12], [3.6, 3.68, 5.13], [6.84, 3.67, 7.12], [4.29, 1.67, 2.66], [2.29, 0.77, 4.98], [10.62, 0.96, 7.7], [9.57, 7.74, 3.45], [9.9, 3.87, 6.27], [2.64, 0.41, 10.4], [4.92, 5.32, 2.38], [0.66, 2.92, 2.88], [9.09, 9.84, 9.9], [4.29, 5.83, 7.55], [5.89, 0.27, 5.37], [1.96, 5.26, 0.16], [4.17, 9.29, 8.08], [10.57, 2.71, 10.39], [9.6, 0.56, 4.74], [9.46, 6.01, 8.83], [7.13, 10.21, 1.6], [3.84, 8.87, 2.42], [6.55, 7.12, 9.92], [2.33, 3.21, 8.14], [8.54, 4.79, 1.18]], "O": [[5.44, 7.12, 3.13], [2.75, 4.75, 6.74], [2.24, 9.01, 8.75], [9.1, 10.07, 7.83], [9.18, 6.26, 2.25], [9.99, 9.69, 3.59], [3.27, 6.91, 1.81], [0.25, 6.5, 4.5], [1.3, 4.83, 2.07], [1.73, 1.16, 8.68], [8.53, 4.54, 7.78], [3.72, 4.34, 1.05], [8.15, 5.96, 10.33], [4.29, 10.59, 9.45], [6.94, 2.23, 8.48], [10.59, 5.83, 6.99], [5.33, 9.5, 1.35], [2.26, 2.36, 6.22], [8.89, 1.96, 3.53], [4.91, 7.59, 8.82], [9.98, 3.42, 1.54], [2.71, 8.15, 4.14], [7.8, 7.4, 8.22], [5.68, 5.83, 0.5], [0.84, 1.35, 0.97], [3.32, 5.31, 3.95], [9.23, 10.16, 1.26], [0.25, 3.72, 4.6], [4.29, 1.5, 5.07], [3.71, 1.58, 0.83], [9.51, 8.01, 5.75], [0.15, 3.08, 8.02], [1.39, 7.93, 6.4], [0.56, 8.01, 2.36], [6.98, 7.58, 5.34], [7.61, 8.62, 2.97], [9.81, 1.03, 9.56], [7.07, 4.47, 2.47], [6.65, 2.14, 5.67], [6.13, 2.8, 0.28], [5.21, 4.54, 6.17], [3.94, 7.52, 6.48], [6.31, 1.02, 2.98], [3.3, 0.0, 3.3], [0.7, 0.94, 3.56], [9.42, 1.9, 6.35], [5.37, 9.38, 4.15], [2.62, 2.6, 3.53], [1.79, 3.35, 10.15], [8.52, 3.16, 10.34], [7.45, 0.59, 10.56], [0.42, 9.65, 10.45], [1.58, 7.13, 10.46], [4.19, 2.84, 8.62], [3.24, 5.24, 9.2], [10.6, 5.0, 10.16], [7.48, 8.75, 10.64], [5.92, 5.06, 8.62], [10.32, 7.91, 8.97], [5.1, 3.47, 3.5], [0.57, 0.1, 5.98], [8.09, 4.14, 5.33], [3.18, 9.9, 6.15], [7.86, 10.35, 5.27], [2.44, 9.69, 1.16], [5.95, 9.81, 7.03]], "Si": [[7.28, 2.14, 10.05], [1.05, 8.36, 9.62], [0.1, 7.08, 6.01], [2.79, 8.36, 5.72], [6.38, 8.11, 3.96]]}}, "density": {"method": "The volume that VASP's r²SCAN+rVV10 gave after the learned potential's quench.", "known_error": "It was 4% from the measured density (root mean square) in 45 oxide glasses and dense films.", "g_per_cm3": 8.36}, "thermal_conductivity": {"method": "Calculated by the harmonic theory of Allen and Feldman, in r²SCAN+rVV10 without spin, by our plane-wave PAW DFT code. That relaxed the cell's atoms again at its volume, to 0.003 eV/Å, and found its force constants by perturbation theory, at 500 eV and Γ. They were interpolated to 4×4×4 wavevectors, with the long-ranged forces of the Born charges. A mode's diffusivity sums its couplings to the others by the heat flux, and we gave that sum's delta function a Gaussian's standard deviation of 1.2 meV, which is four spacings of the lower half of the modes. The modes have Bose–Einstein statistics, and the structure is frozen at every temperature. Anharmonicity, the long free paths of sound waves, any electrons' heat and a film's interfaces are left out.", "known_error": "It usually reads low, and it failed its check on films. For about 55 bulk oxide glasses at room temperature, it gave a median 0.8 of the measured value, and 0.65 to 1.1 for eight in ten. About a quarter of those were measured as diffusivities, which we multiplied by our own heat capacities. For 19 oxide and nitride films the median was 0.8 too, but that range was 0.5 to 1.6, and it predicted the changes between one laboratory's films no better than assuming none. In–Zn and In–Ga–Zn oxides read 0.45 to 0.75, and no oxide of Hf or Zr could be checked. Other temperatures are nearly unchecked, and the cold values can be much lower still, as Si₃N₄'s was at 100 K.", "at_300_k_w_per_m_k": 0.783, "along_x_y_and_z_at_300_k_w_per_m_k": [0.804, 0.76, 0.787], "by_temperature_w_per_m_k": {"100 K": 0.4, "150 K": 0.542, "200 K": 0.649, "250 K": 0.727, "300 K": 0.783, "400 K": 0.854, "500 K": 0.894, "600 K": 0.918}}, "dielectric_response": {"method": "Perturbation theory in r²SCAN+rVV10 by our DFT code, on a shifted 2×2×2 mesh, with the ions' part from the harmonic modes at Γ. One soft mode can dominate that part in a cell.", "known_error": "These weren't themselves checked against measurements. In 356 oxide cells both constants were a median 2% above those of a method in VASP, whose static constant erred by about 25% against measured oxides. That one was 1.6 to 1.8 times too high for five of nine films with much La or Zr, and only 0.4 to 0.6 of the four highest measured constants, those of Nb₂O₅, SrTa₂O₆, LaLuO₃ and a bismuth borate.", "electronic_dielectric_constant": 4.03, "static_dielectric_constant": 18.0, "mean_born_charges_e": {"Hf": 4.98, "O": -2.39, "Si": 3.57}}, "run_times": ["r²SCAN+rVV10 relaxation, perturbation theory with a field and Allen–Feldman sums in our DFT code (99 atoms): 858 s on 16 vCPUs (AMD EPYC)."]}